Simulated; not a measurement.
{"material": "amorphous Ti₀.₉Er₀.₁O₁.₉₅ on Si", "family": "amorphous insulators on silicon, germanium and other cubic channels", "design": {"channel": "Si", "host": "Ti", "guest": "Er", "share": 0.1, "nitrogen": 0}, "what": "one cell of amorphous Ti₀.₉Er₀.₁O₁.₉₅", "formula": "Er4Ti32O70", "method": "Quenched from the melt with the learned potential PET-MAD, which also gave the vibrations, and relaxed with its cell in r²SCAN (our DFT code). The gap with vibrations is from one snapshot, so its difference from the gap at rest is noisy. A gap is at Γ. It passes over one filled level for every 20 anions, and up to as many empty ones that are spread over fewer than ten atoms. The number of empty levels that are passed over is 1 in r²SCAN, 1 in HSE06, and in dielectric-dependent PBE0 1 at rest and 4 in the snapshot. So those four gaps may not all end on the same level. With 1 empty level passed over in each, and the same filled ones, the gaps would be 3.27, 4.47, 4.87 and 4.71 eV. Our DFT code is version 0.2.0, and VASP is version 6.6.1, in our patched build r10. PET-MAD gives forces in two ways, as the gradient of its energy and by a quicker direct prediction, which needn't agree with it. This cell was quenched with the gradient, and the glasses in the method's own check against measurements with the direct forces. The optical permittivity is from r²SCAN in VASP.", "check_against_measurements": {"summary": "This method failed its check, against internal photoemission from one group on 12 channels and photoemission from seven groups on silicon. Between channels, a change in the insulator's conduction edge over the channel's valence edge was 0.68 eV off (root mean square), where 0.5 was allowed and predicting no change gives 0.70. A change of insulator was 0.69 eV off for electrons, against 0.64, and 0.87 for holes, against 0.92. Without silica, both were about twice as far off as predicting no change. Against internal photoemission, the conduction edges of insulators other than silica lay 0.5 eV too low on silicon, on average, and 0.5 eV too high on germanium. Barriers for holes were 0.7 eV too high on average, and Al₂O₃'s and HfO₂'s on silicon 0.9 to 2.3 eV too high. Nine of the alloy channels weren't compared, SiGe among them. The channel's gap, which the barrier for electrons subtracts, is unchecked, as are the density, the permittivity and the bonds.", "properties": {}}, "known_limit": "Where our DFT code holds a lanthanide's 4f shell in the core, it uses pslibrary's PAW files with an added f projector. That projector was set by agreement with VASP, so a repeat in VASP isn't wholly independent.", "caveats": ["The learned potential treated Er as Y. DFT has Er with its 4f shell in the core, so the edges leave out any 4f levels.", "By our own rule, a cell is partly crystallised if its cations' strongest Bragg peak is over half a perfect crystal's. Glassy ones have 0.15 to 0.4 of it, and some lie between.", "The hybrid's gaps of these glasses can miss those of real films by about 2 eV either way. Silica's is 9.9 eV against a measured 8.9 (Afanas'ev and Stesmans, 2000)."], "quench_ps": 14.7, "partly_crystallised": false, "density_g_cm3": 4.111, "optical_permittivity_zz": 4.726, "gap_ev": {"r2scan": 3.274, "hse06": 4.469, "dielectric_dependent_pbe0": 4.869, "dielectric_dependent_pbe0_with_vibrations": 4.876}, "cations": {"Er": {"anions_around": 7.0, "median_bond_angstrom": 2.329}, "Ti": {"anions_around": 5.594, "median_bond_angstrom": 1.939}}, "largest_force_left_ev_angstrom": 0.061, "structure_from_learned_potential": {"lattice_angstrom": [[11.065, 0.0, 0.0], [0.0, 11.065, 0.0], [0.0, 0.0, 11.065]], "sites_fractional": [["Ti", 0.8101, 0.5137, 0.6792], ["Ti", 0.253, 0.0719, 0.0521], ["Er", 0.7301, 0.0726, 0.3859], ["O", 0.7017, 0.5972, 0.0192], ["O", 0.732, 0.2273, 0.2138], ["Ti", 0.2492, 0.8118, 0.3899], ["O", 0.6819, 0.4887, 0.2346], ["Ti", 0.2419, 0.255, 0.4963], ["O", 0.7805, 0.1639, 0.972], ["O", 0.7723, 0.6409, 0.7812], ["O", 0.5984, 0.9227, 0.0304], ["O", 0.3273, 0.1842, 0.6255], ["O", 0.7012, 0.3696, 0.7211], ["Ti", 0.8591, 0.1973, 0.1176], ["O", 0.3611, 0.8927, 0.4948], ["O", 0.4983, 0.2658, 0.1848], ["O", 0.7173, 0.7597, 0.1845], ["O", 0.1438, 0.5305, 0.26], ["O", 0.2474, 0.667, 0.4598], ["Ti", 0.6397, 0.7229, 0.4866], ["O", 0.87, 0.2079, 0.7575], ["Ti", 0.4499, 0.5884, 0.9436], ["O", 0.9515, 0.5673, 0.0873], ["O", 0.4215, 0.4546, 0.0321], ["O", 0.8648, 0.0272, 0.1403], ["Ti", 0.702, 0.7807, 0.0116], ["Ti", 0.2969, 0.3761, 0.9504], ["Ti", 0.6018, 0.6445, 0.2403], ["O", 0.5689, 0.0432, 0.2563], ["Er", 0.4031, 0.5341, 0.5135], ["Ti", 0.0067, 0.0104, 0.4865], ["O", 0.6622, 0.8198, 0.6358], ["O", 0.3035, 0.5407, 0.8682], ["O", 0.5454, 0.0478, 0.5105], ["O", 0.3922, 0.8384, 0.2781], ["O", 0.8405, 0.3716, 0.0233], ["Ti", 0.2014, 0.6901, 0.8677], ["O", 0.0, 0.2521, 0.1745], ["O", 0.4426, 0.0719, 0.9311], ["Ti", 0.4856, 0.9546, 0.3602], ["Ti", 0.1171, 0.9797, 0.8021], ["O", 0.2321, 0.4155, 0.5306], ["O", 0.1924, 0.7797, 0.2336], ["O", 0.2424, 0.7348, 0.711], ["Ti", 0.3358, 0.2348, 0.2382], ["Ti", 0.3628, 0.104, 0.7688], ["O", 0.8939, 0.4328, 0.816], ["Ti", 0.0831, 0.649, 0.1849], ["O", 0.2007, 0.666, 0.0535], ["O", 0.8378, 0.835, 0.9649], ["Ti", 0.5007, 0.2148, 0.5438], ["O", 0.9678, 0.38, 0.3973], ["O", 0.1268, 0.3874, 0.9454], ["O", 0.9312, 0.549, 0.5902], ["O", 0.9659, 0.8085, 0.1599], ["Ti", 0.5398, 0.3541, 0.7741], ["Ti", 0.8692, 0.7811, 0.3028], ["O", 0.5795, 0.7524, 0.8859], ["O", 0.5365, 0.1616, 0.7082], ["O", 0.7724, 0.0445, 0.591], ["O", 0.3402, 0.9188, 0.0532], ["O", 0.1221, 0.9136, 0.4359], ["O", 0.7101, 0.9992, 0.8034], ["Ti", 0.3586, 0.8318, 0.6504], ["O", 0.1307, 0.8481, 0.8915], ["Ti", 0.7807, 0.302, 0.8634], ["Ti", 0.3248, 0.7685, 0.1241], ["O", 0.1093, 0.0174, 0.0848], ["O", 0.4673, 0.7014, 0.6251], ["O", 0.4832, 0.3728, 0.6101], ["O", 0.9876, 0.6777, 0.3408], ["O", 0.4783, 0.6706, 0.1257], ["Ti", 0.0006, 0.4825, 0.9344], ["O", 0.9216, 0.1231, 0.3822], ["Ti", 0.5913, 0.3457, 0.2981], ["Er", 0.0762, 0.5339, 0.4557], ["O", 0.3883, 0.2075, 0.4129], ["Ti", 0.8615, 0.051, 0.7524], ["O", 0.2802, 0.2479, 0.0729], ["Ti", 0.6226, 0.6781, 0.7354], ["O", 0.199, 0.2869, 0.3237], ["O", 0.6115, 0.2972, 0.9154], ["O", 0.6648, 0.5817, 0.5928], ["Ti", 0.4699, 0.8995, 0.93], ["O", 0.9686, 0.0179, 0.8841], ["O", 0.0031, 0.9899, 0.6584], ["Ti", 0.6315, 0.9905, 0.6616], ["O", 0.1047, 0.1622, 0.4943], ["O", 0.375, 0.2934, 0.8337], ["O", 0.0599, 0.609, 0.8546], ["O", 0.2582, 0.9763, 0.7035], ["O", 0.3166, 0.0795, 0.218], ["O", 0.3683, 0.7479, 0.9343], ["O", 0.2167, 0.1007, 0.8777], ["Er", 0.5945, 0.1341, 0.0583], ["O", 0.5208, 0.6544, 0.3836], ["O", 0.8775, 0.9056, 0.4052], ["Ti", 0.7964, 0.5058, 0.1053], ["O", 0.5356, 0.5284, 0.8098], ["O", 0.6317, 0.2555, 0.436], ["O", 0.4726, 0.4308, 0.3542], ["Ti", 0.0278, 0.2505, 0.3394], ["O", 0.4664, 0.9297, 0.7517], ["O", 0.6204, 0.8706, 0.4005], ["Ti", 0.9602, 0.9339, 0.0503], ["O", 0.7523, 0.6747, 0.3824]]}, "structure_after_r2scan": {"lattice_angstrom": [[11.035, -0.134, 0.138], [-0.134, 10.985, 0.18], [0.138, 0.18, 11.072]], "sites_fractional": [["Ti", 0.8164, 0.5265, 0.6795], ["Ti", 0.2533, 0.0667, 0.0511], ["Er", 0.731, 0.0691, 0.3843], ["O", 0.6684, 0.5874, 0.9954], ["O", 0.7312, 0.2279, 0.2203], ["Ti", 0.2468, 0.8073, 0.3909], ["O", 0.6947, 0.4711, 0.2257], ["Ti", 0.2463, 0.2531, 0.4887], ["O", 0.7786, 0.1683, 0.9765], ["O", 0.7827, 0.6553, 0.7787], ["O", 0.5929, 0.9196, 0.0429], ["O", 0.3349, 0.1827, 0.6168], ["O", 0.7068, 0.3779, 0.7177], ["Ti", 0.8577, 0.2096, 0.1194], ["O", 0.3601, 0.8914, 0.4908], ["O", 0.5018, 0.2708, 0.1789], ["O", 0.7347, 0.7045, 0.1697], ["O", 0.1324, 0.5245, 0.2571], ["O", 0.2434, 0.6594, 0.4624], ["Ti", 0.6221, 0.7354, 0.4946], ["O", 0.8723, 0.2132, 0.7603], ["Ti", 0.4658, 0.5829, 0.9565], ["O", 0.9485, 0.5763, 0.0748], ["O", 0.4184, 0.4475, 0.0357], ["O", 0.8577, 0.0345, 0.1472], ["Ti", 0.692, 0.7787, 0.019], ["Ti", 0.2942, 0.376, 0.9414], ["Ti", 0.5851, 0.6111, 0.2716], ["O", 0.5672, 0.0534, 0.2542], ["Er", 0.4003, 0.5375, 0.5167], ["Ti", 0.0024, 0.9987, 0.4877], ["O", 0.6587, 0.8339, 0.6336], ["O", 0.3093, 0.5386, 0.8719], ["O", 0.5449, 0.0493, 0.5076], ["O", 0.3887, 0.8439, 0.2741], ["O", 0.8352, 0.381, 0.0252], ["Ti", 0.2082, 0.6836, 0.8761], ["O", 0.9987, 0.2587, 0.1767], ["O", 0.4464, 0.0737, 0.9335], ["Ti", 0.4863, 0.9544, 0.3568], ["Ti", 0.1169, 0.9761, 0.8016], ["O", 0.2336, 0.4117, 0.5247], ["O", 0.1901, 0.7696, 0.2379], ["O", 0.2556, 0.7337, 0.7163], ["Ti", 0.3358, 0.2326, 0.2287], ["Ti", 0.3645, 0.1051, 0.7687], ["O", 0.8943, 0.4405, 0.8164], ["Ti", 0.0733, 0.6468, 0.1837], ["O", 0.197, 0.6645, 0.0551], ["O", 0.83, 0.839, 0.9744], ["Ti", 0.5035, 0.2179, 0.5418], ["O", 0.9732, 0.3659, 0.413], ["O", 0.124, 0.3799, 0.9461], ["O", 0.9394, 0.5588, 0.5874], ["O", 0.9595, 0.8119, 0.1683], ["Ti", 0.5444, 0.3628, 0.7679], ["Ti", 0.8584, 0.7662, 0.3076], ["O", 0.5848, 0.7682, 0.8806], ["O", 0.5412, 0.1648, 0.7044], ["O", 0.7751, 0.0551, 0.5891], ["O", 0.334, 0.9128, 0.0503], ["O", 0.1177, 0.9003, 0.4393], ["O", 0.7099, 0.0045, 0.8062], ["Ti", 0.363, 0.8384, 0.6515], ["O", 0.135, 0.8431, 0.888], ["Ti", 0.7803, 0.3068, 0.8649], ["Ti", 0.3275, 0.7602, 0.1296], ["O", 0.1052, 0.0171, 0.0854], ["O", 0.4741, 0.7046, 0.6217], ["O", 0.4899, 0.3794, 0.6039], ["O", 0.9708, 0.6592, 0.3407], ["O", 0.478, 0.6623, 0.1426], ["Ti", 0.9996, 0.4788, 0.9377], ["O", 0.9239, 0.1115, 0.3813], ["Ti", 0.5998, 0.3352, 0.2928], ["Er", 0.0773, 0.5264, 0.4519], ["O", 0.4003, 0.234, 0.4031], ["Ti", 0.8642, 0.0549, 0.7559], ["O", 0.2823, 0.2425, 0.0676], ["Ti", 0.6315, 0.6871, 0.7382], ["O", 0.2021, 0.2844, 0.3175], ["O", 0.6097, 0.2965, 0.9106], ["O", 0.6736, 0.596, 0.5969], ["Ti", 0.4718, 0.8999, 0.9332], ["O", 0.9694, 0.0181, 0.8865], ["O", 0.9998, 0.9859, 0.6609], ["Ti", 0.6333, 0.0044, 0.6633], ["O", 0.1113, 0.1497, 0.4882], ["O", 0.3755, 0.2942, 0.8257], ["O", 0.0687, 0.6038, 0.8512], ["O", 0.2593, 0.9786, 0.7001], ["O", 0.3152, 0.0756, 0.2186], ["O", 0.3799, 0.7388, 0.9482], ["O", 0.2202, 0.0969, 0.8764], ["Er", 0.5929, 0.1357, 0.0567], ["O", 0.4978, 0.6758, 0.3979], ["O", 0.8727, 0.8905, 0.4113], ["Ti", 0.7806, 0.5293, 0.0917], ["O", 0.5372, 0.5325, 0.8074], ["O", 0.6396, 0.2564, 0.4346], ["O", 0.5044, 0.466, 0.343], ["Ti", 0.0301, 0.244, 0.3413], ["O", 0.4643, 0.9374, 0.7551], ["O", 0.6282, 0.8788, 0.39], ["Ti", 0.9503, 0.9401, 0.0581], ["O", 0.7209, 0.6648, 0.3792]]}, "run_times": ["r²SCAN and HSE06 on the channel's crystal in our DFT code (8 atoms): 26 s on 16 vCPUs (Intel Xeon).", "melt and quench of the insulator on the channel with PET-MAD, 10 runs (219 atoms): 946 to 1,199 s each on 16 vCPUs (AMD EPYC).", "r²SCAN relaxation of the stack in our DFT code, 10 runs (219 atoms): 177 to 319 s each on 16 vCPUs (AMD EPYC, Intel Xeon).", "melt, quench and vibrations of the glass with PET-MAD, on its energy's gradient, 6 runs (106 atoms): 4,370 to 4,742 s each on 4 vCPUs (AMD EPYC).", "r²SCAN relaxation of the glass in our DFT code, 6 runs (106 atoms): 229 to 633 s each on 16 vCPUs (AMD EPYC, Intel Xeon).", "levels of the glass in our DFT code, once with HSE06 and twice with dielectric-dependent PBE0, 6 runs (106 atoms): 311 to 690 s each on 16 vCPUs (AMD EPYC, Intel Xeon)."]}